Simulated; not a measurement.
{"material": "amorphous Al₀.₈Si₀.₂O₁.₆ on InSb", "family": "amorphous insulators on silicon, germanium and other cubic channels", "design": {"channel": "InSb", "host": "Al", "guest": "Si", "share": 0.2, "nitrogen": 0}, "what": "one cell of amorphous Al₀.₈Si₀.₂O₁.₆", "formula": "Al36O72Si9", "method": "Quenched from the melt with the learned potential PET-MAD, which also gave the vibrations, and relaxed with its cell in r²SCAN (our DFT code). The gap with vibrations is from one snapshot, so its difference from the gap at rest is noisy. A gap is at Γ. It passes over one filled level for every 20 anions, and up to as many empty ones that are spread over fewer than ten atoms. Our DFT code is version 0.2.0, and VASP is version 6.6.1, in our patched build r10. PET-MAD gives forces in two ways, as the gradient of its energy and by a quicker direct prediction, which needn't agree with it. This cell was quenched with the gradient, and the glasses in the method's own check against measurements with the direct forces. The optical permittivity is from r²SCAN in VASP.", "check_against_measurements": {"summary": "This method failed its check, against internal photoemission from one group on 12 channels and photoemission from seven groups on silicon. Between channels, a change in the insulator's conduction edge over the channel's valence edge was 0.68 eV off (root mean square), where 0.5 was allowed and predicting no change gives 0.70. A change of insulator was 0.69 eV off for electrons, against 0.64, and 0.87 for holes, against 0.92. Without silica, both were about twice as far off as predicting no change. Against internal photoemission, the conduction edges of insulators other than silica lay 0.5 eV too low on silicon, on average, and 0.5 eV too high on germanium. Barriers for holes were 0.7 eV too high on average, and Al₂O₃'s and HfO₂'s on silicon 0.9 to 2.3 eV too high. Nine of the alloy channels weren't compared, SiGe among them. The channel's gap, which the barrier for electrons subtracts, is unchecked, as are the density, the permittivity and the bonds.", "properties": {}}, "caveats": ["By our own rule, a cell is partly crystallised if its cations' strongest Bragg peak is over half a perfect crystal's. Glassy ones have 0.15 to 0.4 of it, and some lie between.", "The hybrid's gaps of these glasses can miss those of real films by about 2 eV either way. Silica's is 9.9 eV against a measured 8.9 (Afanas'ev and Stesmans, 2000)."], "quench_ps": 13.8, "partly_crystallised": false, "density_g_cm3": 2.866, "optical_permittivity_zz": 2.616, "gap_ev": {"r2scan": 4.563, "hse06": 5.69, "dielectric_dependent_pbe0": 7.797, "dielectric_dependent_pbe0_with_vibrations": 7.657}, "cations": {"Al": {"anions_around": 4.5, "median_bond_angstrom": 1.807}, "Si": {"anions_around": 4.0, "median_bond_angstrom": 1.61}}, "largest_force_left_ev_angstrom": 0.017, "structure_from_learned_potential": {"lattice_angstrom": [[11.148, 0.0, 0.0], [0.0, 11.148, 0.0], [0.0, 0.0, 11.148]], "sites_fractional": [["Al", 0.983, 0.1933, 0.5941], ["O", 0.7993, 0.8132, 0.3622], ["Al", 0.3883, 0.2773, 0.2128], ["O", 0.7412, 0.4033, 0.5627], ["O", 0.859, 0.4343, 0.3148], ["O", 0.5226, 0.5206, 0.9535], ["O", 0.2369, 0.2459, 0.2239], ["Al", 0.4968, 0.1583, 0.6792], ["O", 0.9744, 0.4703, 0.5361], ["Al", 0.1493, 0.6711, 0.9914], ["O", 0.1175, 0.111, 0.6079], ["O", 0.4724, 0.1395, 0.1974], ["O", 0.7091, 0.8692, 0.6095], ["O", 0.0457, 0.887, 0.7053], ["Al", 0.4089, 0.9888, 0.1723], ["O", 0.6516, 0.0251, 0.0181], ["O", 0.6322, 0.119, 0.6005], ["O", 0.1048, 0.947, 0.9284], ["O", 0.4727, 0.8806, 0.6639], ["O", 0.0185, 0.9053, 0.4319], ["O", 0.9136, 0.1338, 0.2762], ["O", 0.2203, 0.5406, 0.4627], ["O", 0.3855, 0.3966, 0.3131], ["O", 0.9785, 0.0043, 0.0844], ["O", 0.6061, 0.5406, 0.7325], ["Al", 0.2019, 0.5947, 0.7672], ["Si", 0.8728, 0.2606, 0.8288], ["O", 0.5961, 0.7817, 0.8808], ["Al", 0.6042, 0.8673, 0.7385], ["Al", 0.5712, 0.3853, 0.0253], ["Si", 0.3409, 0.5882, 0.5255], ["O", 0.2078, 0.1667, 0.8876], ["Al", 0.2172, 0.3285, 0.8341], ["O", 0.0559, 0.1986, 0.0924], ["O", 0.9557, 0.7948, 0.1814], ["O", 0.115, 0.4564, 0.7962], ["Al", 0.9943, 0.5294, 0.2463], ["Al", 0.7196, 0.4104, 0.2491], ["O", 0.993, 0.6346, 0.3703], ["O", 0.372, 0.392, 0.8305], ["O", 0.158, 0.7786, 0.317], ["Al", 0.0454, 0.8622, 0.0629], ["Al", 0.88, 0.371, 0.4577], ["O", 0.8981, 0.0592, 0.6002], ["Al", 0.6202, 0.869, 0.0231], ["O", 0.6987, 0.0346, 0.2711], ["O", 0.1293, 0.0387, 0.269], ["O", 0.2124, 0.3759, 0.9959], ["Al", 0.0746, 0.5862, 0.4994], ["O", 0.271, 0.9514, 0.7766], ["Al", 0.3553, 0.4625, 0.9743], ["O", 0.3605, 0.6892, 0.2311], ["O", 0.6074, 0.4815, 0.327], ["Al", 0.0686, 0.1034, 0.9544], ["Al", 0.4251, 0.7831, 0.3428], ["Al", 0.1482, 0.2916, 0.3596], ["Al", 0.8637, 0.7092, 0.0696], ["Al", 0.6497, 0.2702, 0.5458], ["Al", 0.052, 0.9618, 0.5724], ["O", 0.3811, 0.7169, 0.48], ["O", 0.7009, 0.4382, 0.0962], ["Al", 0.9892, 0.4826, 0.6964], ["Al", 0.6199, 0.137, 0.1331], ["Al", 0.3324, 0.062, 0.8902], ["O", 0.8816, 0.3704, 0.9226], ["O", 0.5807, 0.8059, 0.3728], ["O", 0.4281, 0.3673, 0.0861], ["O", 0.5306, 0.3113, 0.664], ["O", 0.3477, 0.9254, 0.308], ["O", 0.9529, 0.1482, 0.8657], ["O", 0.3626, 0.1027, 0.6136], ["O", 0.6864, 0.9924, 0.7921], ["O", 0.7333, 0.7996, 0.1113], ["O", 0.4544, 0.4887, 0.519], ["O", 0.4781, 0.1116, 0.829], ["O", 0.9956, 0.7323, 0.9764], ["O", 0.012, 0.2666, 0.4548], ["Al", 0.338, 0.9403, 0.6288], ["O", 0.7805, 0.2232, 0.4432], ["Si", 0.2206, 0.7099, 0.207], ["Si", 0.0214, 0.0905, 0.1917], ["Si", 0.4993, 0.4139, 0.3954], ["O", 0.2211, 0.927, 0.5255], ["O", 0.6107, 0.2359, 0.0019], ["Si", 0.2431, 0.1886, 0.5867], ["Si", 0.7769, 0.1518, 0.3148], ["O", 0.8434, 0.5386, 0.7275], ["O", 0.1385, 0.598, 0.154], ["O", 0.3375, 0.5733, 0.6762], ["O", 0.0803, 0.3945, 0.253], ["O", 0.2539, 0.2302, 0.4523], ["O", 0.9043, 0.5581, 0.119], ["O", 0.708, 0.2466, 0.2243], ["O", 0.7131, 0.6352, 0.543], ["O", 0.5352, 0.8876, 0.1591], ["Al", 0.96, 0.7914, 0.3385], ["Al", 0.1468, 0.3247, 0.1235], ["O", 0.7382, 0.2166, 0.8022], ["O", 0.1756, 0.7412, 0.836], ["Si", 0.1437, 0.8782, 0.8064], ["O", 0.1952, 0.7976, 0.0869], ["Al", 0.6984, 0.7748, 0.4805], ["O", 0.5465, 0.2832, 0.4314], ["Al", 0.6386, 0.1203, 0.8867], ["Al", 0.1893, 0.9255, 0.367], ["Al", 0.4569, 0.4484, 0.7028], ["Al", 0.8228, 0.4837, 0.0062], ["O", 0.3532, 0.0037, 0.0294], ["O", 0.087, 0.6207, 0.6522], ["O", 0.2355, 0.2948, 0.6787], ["O", 0.7651, 0.6198, 0.9509], ["Al", 0.68, 0.8672, 0.257], ["Si", 0.7302, 0.5323, 0.6399], ["O", 0.2697, 0.587, 0.9323], ["Al", 0.6227, 0.6191, 0.8815], ["Al", 0.752, 0.0217, 0.6477], ["O", 0.9379, 0.3054, 0.6992]]}, "structure_after_r2scan": {"lattice_angstrom": [[10.921, 0.031, 0.119], [0.031, 11.254, -0.082], [0.119, -0.082, 11.204]], "sites_fractional": [["Al", 0.9816, 0.1949, 0.5881], ["O", 0.8019, 0.8143, 0.3632], ["Al", 0.387, 0.2738, 0.2111], ["O", 0.7371, 0.4065, 0.5599], ["O", 0.8599, 0.435, 0.3144], ["O", 0.5234, 0.5175, 0.9564], ["O", 0.2334, 0.2388, 0.2227], ["Al", 0.4968, 0.1619, 0.6827], ["O", 0.9714, 0.4721, 0.5369], ["Al", 0.1513, 0.6748, 0.992], ["O", 0.1179, 0.1133, 0.6068], ["O", 0.4728, 0.1378, 0.199], ["O", 0.7125, 0.8699, 0.6082], ["O", 0.0456, 0.8896, 0.7075], ["Al", 0.4063, 0.9892, 0.1731], ["O", 0.6561, 0.0241, 0.0168], ["O", 0.633, 0.1215, 0.5993], ["O", 0.1051, 0.9482, 0.9308], ["O", 0.4742, 0.8746, 0.6657], ["O", 0.0206, 0.9099, 0.4333], ["O", 0.9207, 0.1333, 0.2828], ["O", 0.2191, 0.5373, 0.4638], ["O", 0.3767, 0.3897, 0.3162], ["O", 0.9665, 0.0035, 0.0838], ["O", 0.6002, 0.542, 0.733], ["Al", 0.1988, 0.5948, 0.768], ["Si", 0.8696, 0.2623, 0.8263], ["O", 0.5999, 0.7816, 0.8823], ["Al", 0.6071, 0.8653, 0.7401], ["Al", 0.5715, 0.383, 0.0261], ["Si", 0.3408, 0.5865, 0.5257], ["O", 0.205, 0.1675, 0.8863], ["Al", 0.2149, 0.3282, 0.8331], ["O", 0.0537, 0.194, 0.0918], ["O", 0.9595, 0.7946, 0.184], ["O", 0.1125, 0.4559, 0.7938], ["Al", 0.9973, 0.5318, 0.2468], ["Al", 0.7212, 0.4072, 0.247], ["O", 0.9921, 0.6355, 0.373], ["O", 0.371, 0.392, 0.8313], ["O", 0.1577, 0.7779, 0.319], ["Al", 0.0458, 0.8657, 0.0661], ["Al", 0.8801, 0.3733, 0.4558], ["O", 0.899, 0.0604, 0.5986], ["Al", 0.6242, 0.8697, 0.0246], ["O", 0.7017, 0.0348, 0.2723], ["O", 0.132, 0.0217, 0.2529], ["O", 0.2064, 0.3751, 0.9957], ["Al", 0.0715, 0.5871, 0.5016], ["O", 0.2721, 0.9541, 0.7766], ["Al", 0.3519, 0.461, 0.9751], ["O", 0.3646, 0.69, 0.2303], ["O", 0.6013, 0.4785, 0.3193], ["Al", 0.0632, 0.1036, 0.9518], ["Al", 0.4242, 0.7824, 0.3442], ["Al", 0.157, 0.3001, 0.3612], ["Al", 0.866, 0.7086, 0.0734], ["Al", 0.6476, 0.2716, 0.5439], ["Al", 0.0529, 0.9644, 0.5756], ["O", 0.3792, 0.7139, 0.4796], ["O", 0.7034, 0.4331, 0.0958], ["Al", 0.9863, 0.4822, 0.6961], ["Al", 0.624, 0.1349, 0.1338], ["Al", 0.3305, 0.0627, 0.8921], ["O", 0.8824, 0.3728, 0.9186], ["O", 0.5804, 0.8077, 0.3739], ["O", 0.424, 0.3667, 0.0873], ["O", 0.527, 0.3123, 0.6605], ["O", 0.3481, 0.9239, 0.3091], ["O", 0.9476, 0.1493, 0.8645], ["O", 0.3665, 0.1009, 0.6129], ["O", 0.6853, 0.9939, 0.79], ["O", 0.7363, 0.8011, 0.1132], ["O", 0.4545, 0.4867, 0.5163], ["O", 0.4766, 0.1152, 0.8307], ["O", 0.997, 0.7357, 0.9778], ["O", 0.0162, 0.2719, 0.4538], ["Al", 0.3415, 0.9408, 0.6284], ["O", 0.7827, 0.2252, 0.444], ["Si", 0.2227, 0.7118, 0.206], ["Si", 0.0215, 0.0853, 0.1887], ["Si", 0.4957, 0.4102, 0.3926], ["O", 0.2238, 0.9273, 0.5259], ["O", 0.6103, 0.2331, 0.0066], ["Si", 0.2467, 0.1877, 0.5849], ["Si", 0.7791, 0.1517, 0.3165], ["O", 0.8377, 0.5397, 0.7274], ["O", 0.1403, 0.6016, 0.1537], ["O", 0.3361, 0.5714, 0.6754], ["O", 0.087, 0.399, 0.2535], ["O", 0.2578, 0.2259, 0.4505], ["O", 0.9059, 0.5591, 0.1208], ["O", 0.7136, 0.2441, 0.2241], ["O", 0.7094, 0.6376, 0.5439], ["O", 0.5365, 0.8907, 0.1599], ["Al", 0.9664, 0.7925, 0.34], ["Al", 0.1447, 0.3195, 0.1237], ["O", 0.7317, 0.2205, 0.803], ["O", 0.1799, 0.7435, 0.8349], ["Si", 0.1446, 0.8788, 0.8072], ["O", 0.1993, 0.7987, 0.0875], ["Al", 0.698, 0.7754, 0.4804], ["O", 0.5478, 0.2827, 0.4273], ["Al", 0.6382, 0.1198, 0.889], ["Al", 0.1879, 0.9253, 0.368], ["Al", 0.4542, 0.4486, 0.7033], ["Al", 0.8254, 0.4849, 0.0074], ["O", 0.353, 0.007, 0.0304], ["O", 0.0836, 0.6208, 0.6544], ["O", 0.2402, 0.2936, 0.678], ["O", 0.7651, 0.6187, 0.9554], ["Al", 0.6821, 0.8688, 0.2589], ["Si", 0.7257, 0.5344, 0.6379], ["O", 0.267, 0.5847, 0.9295], ["Al", 0.6228, 0.6181, 0.8835], ["Al", 0.7505, 0.022, 0.6451], ["O", 0.9353, 0.3051, 0.6964]]}, "run_times": ["r²SCAN and HSE06 on the channel's crystal in our DFT code (8 atoms): 59 s on 16 vCPUs (AMD EPYC).", "melt and quench of the insulator on the channel with PET-MAD, 10 runs (308 atoms): 777 to 3,212 s each on 16 vCPUs (AMD EPYC, Intel Xeon).", "r²SCAN relaxation of the stack in our DFT code, 10 runs (308 atoms): 251 to 1,322 s each on 16 vCPUs (AMD EPYC, Intel Xeon).", "melt, quench and vibrations of the glass with PET-MAD, on its energy's gradient, 6 runs (117 atoms): 5,749 to 5,872 s each on 4 vCPUs (AMD EPYC).", "r²SCAN relaxation of the glass in our DFT code, 6 runs (117 atoms): 71 to 146 s each on 16 vCPUs (AMD EPYC).", "levels of the glass in our DFT code, once with HSE06 and twice with dielectric-dependent PBE0, 6 runs (117 atoms): 137 to 496 s each on 16 vCPUs (AMD EPYC, Intel Xeon)."]}